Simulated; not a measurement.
{"formula": "Ba2MnPt4Sn3", "space_group": "P-4m2", "property": "magnetic ground state among collinear orders", "method": {"name": "r²SCAN", "program": "dft", "known_error": "On metals of V to Ni other than oxides and halides in our tests, it told rightly whether a magnet has a net moment or is an antiferromagnet in 82 of 96, made strong magnets' net moments 14% too large on average, and gave moments to 13 of 22 that have no magnetic order. Its competing phases and elements may have used any of our builds. Put on one zero, their energies agreed within 0.13 meV per atom in nine of ten, but about one magnetic run in fifty ended in another state."}, "notes": ["The moments are spins alone, and a site's is that within a sphere whose radius is about 0.4 of its atom's shortest bond.", "The values with spin–orbit coupling rest on a further run, with no atom moved and the spins started along c. All the others leave it out.", "Plain r²SCAN's moments in the antiferromagnetic metals that we tested were about right where the measured ones are large, but 1 to 2 μB too high where those are about 2 μB or less. Plain r²SCAN also gives moments, small or large, to many metals that have no magnetic order."], "caution": "Some of these results are doubtful; see the notes after them.", "values": {"magnetic_order": "antiferromagnetic", "kind_of_order_is_decided_in_this_method": true, "net_moment_μB_per_formula_unit": 0.0, "site_moments_μB": {"Mn": [4.22, -4.22]}, "with_spin_orbit": {"sizes_of_spin_moments_μB": {"Mn": 4.21}}, "without_it_on_the_same_k_points": {"sizes_of_spin_moments_μB": {"Mn": 4.22}}, "list_of_orders": [{"order": "the ground state's order (spins opposed in all of the Mn–Mn pairs at 4.68 Å and all at 10.84 Å)", "energy_meV_per_magnetic_atom": -101}, {"order": "spins opposed in all of the Mn–Mn pairs at 4.68 Å and none at 10.84 Å", "energy_meV_per_magnetic_atom": -58}, {"order": "spins opposed in half of the Mn–Mn pairs at 4.68 Å and none at 10.84 Å", "energy_meV_per_magnetic_atom": -22}, {"order": "spins opposed in half of the Mn–Mn pairs at 4.68 Å and all at 10.84 Å", "energy_meV_per_magnetic_atom": -12.7}, {"order": "parallel spins", "energy_meV_per_magnetic_atom": 0}]}, "structure": {"cell": {"a": 4.712, "c": 10.693}, "sites": [["Ba", "2g", 0, 0.5, 0.2519], ["Mn", "1a", 0, 0, 0], ["Pt", "1c", 0.5, 0.5, 0.5], ["Pt", "1d", 0, 0, 0.5], ["Pt", "2g", 0, 0.5, 0.8777], ["Sn", "1b", 0.5, 0.5, 0], ["Sn", "2g", 0, 0.5, 0.6229]], "relaxed_in": "r²SCAN", "starting_structure": "a calculated one from the Alexandria database"}, "ground_state": {"method": "r²SCAN", "program": "dft", "energy_above_hull_meV_per_atom": 73}, "notes_on_the_results": {"notes": ["By their coarse meshes of k-points, the list's energies can be several meV off.", "Spins are opposed in all of the Mn–Mn pairs at 4.71 Å and in none at 6.66 Å. The spins form alternating (111) layers, 3.2 Å apart.", "This is the lowest state found from six collinear starts. The list's distances and energies, per Mn, are from rougher runs with fewer k-points, on the structure relaxed from parallel spins. With the two compared states relaxed and with the full k-points, this state lies 118 meV per Mn below parallel spins. The list leaves out further states, from +16.3 up."]}}